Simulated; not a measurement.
{"formula": "Y3Cu11", "space_group": "Immm", "property": "optical response and colour of a metal", "method": {"name": "r²SCAN", "program": "dft", "known_error": "In our tests on 21 metals, its reflectance near 633 nm missed the measured one by 4 percentage points in the median, but by 19 to 28 in copper, TiN and AuAl₂, and in an earlier test by 38 in VN."}, "notes": ["The spectrum is that of independent particles, without local fields or spin–orbit coupling. The free electrons' damping isn't calculated, but taken as 0.1 eV. The transitions between bands are smeared by 0.1 eV, and their lifetimes, which would smooth peaks and dips, are left out.", "A reflectance is a flat surface's at normal incidence, and the colour is that of its mirror reflection in daylight. They and ε are means over polarisations. The film is free-standing and has that mean ε, and the sunlight is AM1.5G. The sphere is far smaller than the wavelength, and a value for a range is a mean over photon energy.", "r²SCAN puts the filled d bands of Cu too high, so any transitions from them begin too low, in a true metal by some tenths of an eV.", "The lowest plasmon is taken as the first energy at which ε₁ rises through zero with an ε₂ under 2, or under 5 if that zero is sharp. The strongest peak of energy loss can lie far higher. Over 8 eV ε₁ often grazes zero, so the plasmon can be many eV wide, and another zero could have counted. Its energy hasn't been tested against measurement."], "values": {"unscreened_plasma_energy_of_free_electrons_eV": 4.19, "least_unscreened_plasma_energy_over_polarisations_eV": 3.52, "polarisation_of_plasmon_and_onset": "along a", "lowest_plasmon_eV": 12.43, "interband_onset_eV": null, "reflectance_percent": {"450 nm": 57, "550 nm": 56, "633 nm": 61, "650 nm": 63}, "permittivity_at_633_nm": {"ε1": -7.5, "ε2": 13}, "interband_ε2": {"0.5 eV": 124, "0.75 eV": 59, "1 eV": 38, "1.25 eV": 28, "1.5 eV": 20, "2 eV": 13, "3 eV": 9.1, "5 eV": 5.0}, "plasmonic_quality_−ε1/ε2_at_633_nm": 0.57, "colour_CIELAB": {"L*": 80, "a*": 2, "b*": 1, "C*": 3}, "sunlight_absorbed_by_an_opaque_piece_percent": 32, "daylight_through_a_10_nm_film_percent": 31, "width_of_hyperbolic_range_eV": 0.0, "absorption_of_a_small_sphere_in_water_um2_per_um3": {"400 to 700 nm": 21, "700 to 1350 nm": 4.3}, "mean_interband_ε2_from_800_to_2500_nm": 47}, "structure": {"cell": {"a": 4.105, "b": 8.697, "c": 12.121}, "sites": [["Y", "2a", 0, 0, 0], ["Y", "4i", 0, 0, 0.3068], ["Cu", "2d", 0.5, 0, 0.5], ["Cu", "4h", 0, 0.2092, 0.5], ["Cu", "8l", 0, 0.2801, 0.1203], ["Cu", "8l", 0, 0.3545, 0.3244]], "relaxed_in": "r²SCAN", "starting_structure": "a calculated one from the Alexandria database"}, "ground_state": {"method": "r²SCAN", "program": "dft", "energy_above_hull_meV_per_atom": 28, "magnetic_order": "none"}, "notes_on_the_results": {"notes": ["The free electrons' plasma energy is 4.19 eV (5.3 along a, 3.5 along b and 3.5 along c). The plasmon is given for light polarised along a, where the crystal conducts best. That polarisation's ε₁ first rises through zero at 8.13 eV, but with an ε₂ of 2.5 that is too damped to count as a plasmon. With such a loss a zero counts only if its width is under a fifth of its energy, and this one's width is 2.71 eV. The lowest zero that is sharp, or has little loss, is the plasmon at 12.43 eV.", "For light polarised along a, the ε₂ of the transitions between bands is already over 1 at 0.3 eV, the lowest energy that is looked at, so no onset is given. A clear window, in which it stays under 1 just above the plasmon, is looked for only where the plasmon lies under 5 eV.", "At 633 nm, depending on the polarisation, it reflects 62% along a, 55% along b and 65% along c, a contrast of 10 points.", "The absorption of a small sphere of it in water has no strong, clear peak between 0.5 and 5 eV, but rises to 100 μm² per μm³ by 5 eV. The sphere's plasmon needs ε₁ near −3.5 and a small ε₂."]}, "run_times": {"this_property": ["r²SCAN single point with independent-particle optics (14 atoms, 288 k-points, 144-point k-mesh for the optics, 205 bands, k·p interpolation between the k-points): 2.9 min on 4 vCPUs (AMD EPYC)."]}}